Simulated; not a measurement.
{"formula": "MgZnS2", "space_group": "P-4m2", "property": "Seebeck coefficient against doping and temperature", "of": {"carriers": "holes"}, "method": {"name": "Boltzmann equation at a constant relaxation time, on HSE06's bands with spin–orbit coupling, as our own script fitted them to its levels and r²SCAN's", "program": "The DFT code and BoltzTraP2 26.3.1"}, "notes": ["BoltzTraP2 interpolated the bands from 245 k-points that symmetry leaves distinct, and misses further points near the edges by about 1 meV.", "Each mass is that of one parabolic band with as many holes and the same conductivity or Seebeck coefficient.", "The values without an axis are for grains of all orientations side by side.", "While one sign of carrier conducts, the coefficient depends on how the relaxation time changes with energy, and not on its length. The second set of values has scattering in proportion to the density of states, which in doped crystals missed measurements by more, nearly always falling short, and sometimes had the wrong sign.", "Doping only moves the Fermi level in the static crystal's bands, which is crude at 10²¹ per cm³. Phonon drag and polarons are left out, and whether the crystal can be so doped or so heated isn't calculated.", "The remaining notes are on the crystal's structure and ground state.", "The gap in r²SCAN is typically 20 to 30% too narrow, by our tests."], "caution": "Some of these results are doubtful; see the notes after them.", "structure": {"cell": {"a": 3.901, "c": 5.545}, "sites": [["Mg", "1a", 0, 0, 0], ["Zn", "1c", 0.5, 0.5, 0.5], ["S", "2g", 0, 0.5, 0.2626]], "relaxed_in": "r²SCAN", "starting_structure": "a calculated one from the Materials Project"}, "values": {"net_doping_per_cm3": [1e+18, 1e+19, 1e+20, 1e+21], "seebeck_coefficient_microvolt_per_K": {"300 K": [620, 423, 237, 93], "600 K": [730, 532, 336, 157], "900 K": [785, 587, 390, 201]}, "seebeck_coefficient_with_scattering_by_density_of_states_microvolt_per_K": {"300 K": [537, 341, 165, 62], "600 K": [658, 460, 268, 112], "900 K": [721, 523, 328, 150]}, "seebeck_coefficient_by_axis_microvolt_per_K": {"a": {"300 K": [620, 423, 237, 94], "600 K": [730, 532, 337, 159], "900 K": [788, 590, 393, 204]}, "c": {"300 K": [620, 423, 236, 92], "600 K": [727, 529, 334, 154], "900 K": [779, 580, 383, 193]}}, "conductivity_over_relaxation_time_1e18_per_ohm_m_s": {"300 K": [0.023, 0.23, 2.3, 23], "600 K": [0.023, 0.23, 2.3, 23], "900 K": [0.022, 0.22, 2.2, 22]}, "conductivity_over_relaxation_time_by_axis_1e18_per_ohm_m_s": {"a": {"300 K": [0.024, 0.24, 2.3, 24], "600 K": [0.024, 0.24, 2.4, 24], "900 K": [0.024, 0.24, 2.4, 24]}, "c": {"300 K": [0.021, 0.21, 2.1, 21], "600 K": [0.021, 0.21, 2.1, 21], "900 K": [0.02, 0.2, 2.0, 20]}}, "fermi_level_below_the_valence_band_top_eV": {"300 K": [-0.11, -0.05, 0.01, 0.13], "600 K": [-0.29, -0.17, -0.05, 0.11], "900 K": [-0.49, -0.32, -0.13, 0.08]}, "conductivity_mass_in_electron_masses": {"300 K": [1.2, 1.2, 1.2, 1.2], "600 K": [1.2, 1.2, 1.2, 1.2], "900 K": [1.3, 1.3, 1.3, 1.3]}, "seebeck_mass_in_electron_masses": {"300 K": [2.7, 2.7, 2.8, 3.3], "600 K": [3.1, 3.1, 3.1, 3.3], "900 K": [3.2, 3.2, 3.2, 3.2]}, "highest_power_factor_over_relaxation_time_1e10_W_per_m_K2_s": {"300 K": 20, "600 K": 57, "900 K": 90}, "doping_at_that_power_factor_per_cm3": {"300 K": 8e+20, "600 K": 1e+21, "900 K": 1e+21}, "seebeck_coefficient_at_that_power_factor_microvolt_per_K": {"300 K": 103, "600 K": 157, "900 K": 201}, "gap_of_these_bands_eV": 3.78}, "ground_state": {"method": "r²SCAN", "program": "dft", "energy_above_hull_meV_per_atom": 31, "magnetic_order": "none"}, "notes_on_the_results": {"notes": ["The bands are r²SCAN's, corrected by a fit to HSE06's own levels at 63 k-points. Near the edges the fit misses a point that is left out of it by about 2 meV, on average.", "The bands have a gap of 3.78 eV, against a gap of 3.20 eV in r²SCAN with spin–orbit coupling.", "Within 0.3 eV of their top, the valence bands have maxima at Γ (one valley, shared by 2 bands) and at Γ (one valley, 0.08 eV lower).", "The highest power factor is sought among the dopings of 10¹⁷ to 10²¹ per cm³ that give the coefficient the carriers' own sign, and leave the Fermi level within 0.5 eV of the gap. At 600 and 900 K it is still rising at one of those limits."], "on_the_method": {"known_error": "In our only tests with gaps over 1 eV in r²SCAN, on three oxides and TiCoSb, whose gaps reach 2.2 eV, it fell short of all 14 measured coefficients, typically by a third."}}, "run_times": {"this_property": ["r²SCAN+SOC single point with band energies, 4 runs (4 atoms, 96 k-points): from 10 s (bands at 7 k-points) to 29 s (bands at 92 k-points) on 4 vCPUs (AMD EPYC), summing to 72 s.", "r²SCAN+SOC single point with band energies (4 atoms, 96 k-points, bands at 110 k-points): 10 s on 16 vCPUs (AMD EPYC).", "Gaussian-process model of a hybrid's correction to the bands, 3 runs: 1 to 2 s each on 4 vCPUs (AMD EPYC), summing to 5 s.", "HSE06+SOC single point with band energies, 2 runs (4 atoms, 64 k-points, light settings): 42 s (bands at 20 k-points) and 96 s (bands at 28 k-points) on 16 vCPUs (AMD EPYC).", "BoltzTraP2, band interpolation and Boltzmann transport (4 atoms, 12 bands, 245 irreducible k-points): 6 s on 4 vCPUs (AMD EPYC).", "BoltzTraP2, band interpolation and search for valleys (4 atoms, 12 bands, 245 irreducible k-points): 4 s on 4 vCPUs (AMD EPYC).", "Together these used 45 vCPU-minutes."]}}